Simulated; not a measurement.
{"formula": "Ga3AlAs4", "space_group": "P-43m", "property": "a dopant's or impurity's charge states, levels and formation energy", "of": {"defect": "interstitial Li"}, "series": ["Guests between the atoms in Ga3AlAs4 (P-43m)", "Li between the atoms in different crystals"], "results": {"r²SCAN": {"method": {"name": "r²SCAN supercell at one k-point, searched from several starting structures in PBEsol, corrected for its size, and set against HSE06's band edges, with the energies of the states that are stable or nearly so from a larger supercell of 96 atoms at four k-points", "program": "VASP 6.6.1 for the supercells and the alignment of the band edges, and our DFT code for the host's permittivities, gap in HSE06 and competing phases, with our own scripts for the search, the relaxations and the size correction", "known_error": "As it's run here, against 10 measured levels of interstitials (all in Si or Ge), this method was 0.08 eV off on average, or 7% of the gap (18% at worst), where guessing mid-gap is 27% off. Any that it didn't find in the gap (2) count as at its edge. That passed our mark. The tests of the method as it's run here weren't blind: the calculation, and our rules for which values count, were refined after results on those cases had been seen, though nothing was fitted to them. Formation energies were checked only for 8 interstitial 3d metals in Si, and were 0.43 eV (16%) from measured ones on average, and mostly too low.", "formation_energies": "They are VASP's, all lowered by 0.01 eV, which is our DFT code's difference from it on single points at a charge of +1, each with its own elements. That is because VASP's PAW files here are lighter."}, "values": {"host_band_gap_in_HSE06_eV": 1.67, "stable_charges": [1, 0], "transition_levels": [{"charges": "+1/0", "rests_on": "a hydrogen-like model with r²SCAN's band mass", "above_valence_band_eV": 1.66, "below_conduction_band_eV": 0.01, "kind": "shallow donor"}], "formation_energy_with_fermi_level_at_valence_band_top_eV": {"+1": -0.29, "0": 1.37}, "formation_energy_with_fermi_level_in_mid_gap_eV": 0.54, "growth_for_these_energies": {"favours_the_defect": "most", "chemical_potentials_from_elements_at_0_K_eV": {"Li": -0.95}, "in_equilibrium_with": ["solid Li₂Ga₇ from the Materials Project", "solid GaAs from the Materials Project", "solid AlAs from the Materials Project", "solid Li₃AlAs₂ (structure from our own calculations)"]}}, "bader_charges": {"method": "Bader's partition of r²SCAN's density in our DFT code, on VASP's structures and spins, in units of e. They are usually much smaller than formal charges.", "by_the_cell's_charge": {"+1": {"guest": 0.87, "nearest_neighbours": [{"element": "Ga", "count": 6, "mean_charge": 0.74, "in_the_perfect_crystal": 0.77}, {"element": "As", "count": 4, "mean_charge": -1.18, "in_the_perfect_crystal": -1.1}]}}}, "second_code": {"method": "Our DFT code repeated the stable states in r²SCAN as single points on VASP's structures and spins, with its own PAW files and its own energies of the elements. It then searched each for a lower electronic state, with the spin free and the atoms held. The structures, the band edges, any change in a larger supercell and any hydrogen-like estimate are taken from the first calculation, so those aren't checked.", "formation_energy_from_the_elements_in_mid_gap": {"VASP_eV": -0.4, "dft_eV": -0.4, "difference_as_percent": -2.3}, "search_by_charge": {"+1": "It found no state more than 0.05 eV lower."}}}, "HSE06": {"method": {"name": "HSE06 supercell at one k-point, with the atoms relaxed from where r²SCAN left them after a search in PBEsol, and corrected for its size, with r²SCAN's changes of energy in a larger supercell of 96 atoms at four k-points", "program": "Our DFT code, after the semilocal runs in VASP 6.6.1, with our own scripts for the search, the relaxations and the size correction", "known_error": "As it's run here, against 9 measured levels of interstitials (all in Si or Ge), this method was 0.13 eV off on average, or 12% of the gap (28% at worst), where guessing mid-gap is 26% off. Any that it didn't find in the gap (2) count as at its edge. That missed our pass mark, since it lacked over a fifth of the levels. It gave no value for 1 more. The tests of the method as it's run here weren't blind: the calculation, and our rules for which values count, were refined after results on those cases had been seen, though nothing was fitted to them."}, "values": {"host_band_gap_eV": 1.67, "stable_charges": [1, 0], "transition_levels": [{"charges": "+1/0", "rests_on": "a hydrogen-like model with r²SCAN's band mass", "above_valence_band_eV": 1.67, "below_conduction_band_eV": 0.0, "kind": "shallow donor"}]}}, "DD-RSH-CAM": {"method": {"name": "DD-RSH-CAM supercell at one k-point, with the atoms relaxed from where r²SCAN left them after a search in PBEsol, and corrected for its size, with r²SCAN's changes of energy in a larger supercell of 96 atoms at four k-points", "program": "Our DFT code, after the semilocal runs in VASP 6.6.1, with our own scripts for the search, the relaxations and the size correction", "known_error": "As it's run here, against 9 measured levels of interstitials (all in Si or Ge), this method was 0.23 eV off on average, or 20% of the gap (54% at worst), and mostly too high, where guessing mid-gap is 26% off. Any that it didn't find in the gap (2) count as at its edge. That missed our pass mark, since it lacked over a fifth of the levels. It gave no value for 1 more. The tests of the method as it's run here weren't blind: the calculation, and our rules for which values count, were refined after results on those cases had been seen, though nothing was fitted to them."}, "values": {"host_band_gap_eV": 1.89, "stable_charges": [1, 0], "transition_levels": [{"charges": "+1/0", "rests_on": "a hydrogen-like model with r²SCAN's band mass", "above_valence_band_eV": 1.89, "below_conduction_band_eV": 0.0, "kind": "shallow donor"}]}}}, "agreement": "The functionals r²SCAN, HSE06 and DD-RSH-CAM agree that this defect can turn positive (a donor level), and that it is stable at a charge of +1 and 0. A level counts here however deep it is, and needn't dope the crystal. The one level that can be compared is (+1/0): r²SCAN, HSE06 and DD-RSH-CAM make it shallow by the same hydrogen-like model, and differ by 1% of the gap. These results aren't independent: the hybrids start from r²SCAN's structures and spins, or from each other's, and try no other charge, and r²SCAN takes HSE06's band edges.", "formation_energy_from_the_elements_in_mid_gap": {"about": "The guest comes from its element at 0 K, and any atom that it replaces returns to its own, so no compound limits their chemical potentials. The Fermi level is in the middle of HSE06's gap, and each method has its own lowest charge there. The elements have r²SCAN's structures and magnetic orders in each method, but for weak moments and moves worth under 0.05 eV, and any change that r²SCAN found in a larger supercell is added in each. Unless it's noted otherwise, the r²SCAN and rev-vdW-DF2 values are VASP's, shifted by our DFT code's difference from it on single points in r²SCAN. The HSE06 value comes from the same code and supercells as its levels, with no dispersion forces. The rev-vdW-DF2 value comes from single points in VASP on r²SCAN's structures and spins, at each charge within 0.5 eV of the lowest in r²SCAN. HSE06's and rev-vdW-DF2's formation energies haven't been checked against measurements.", "r²SCAN": {"program": "VASP, shifted towards our DFT code", "charge": 1, "energy_eV": -0.4}, "HSE06": {"program": "our DFT code", "charge": 1, "energy_eV": -0.39, "by_charge_with_fermi_level_at_valence_band_top_eV": {"+1": -1.23}}, "rev-vdW-DF2": {"program": "VASP, shifted towards our DFT code", "charge": 1, "energy_eV": -0.34}, "agreement": {"on_the_sign": "they agree", "spread_eV": 0.06, "spread_as_percent_of_the_mean_size": 16}}, "explaining_quantities": {"about": "These are for the first supercell, and the charges that came out stable, except those whose energy is only an estimate. Each functional relaxes from the last one's structure, and stops once it's predicted to gain under 8 meV more (16 in r²SCAN, after its first step), so distances may be a few hundredths of an Å off its own minimum, or still the last one's. One k-point can split bonds that should be equal, by as much as 6% for a soft centre in a narrow gap, and so a splitting of that size doesn't show a real distortion. A guest's move off its site may be false too. Orbitals are Kohn–Sham ones at the supercell's one k-point, which misses the band edges, and count from that functional's own valence-band top with no correction for the cell's charge, so they aren't transition levels. The nearest atoms needn't all be bonded.", "host_band_edges_on_r²SCAN's_structure_with_the_mean_potentials_aligned": {"r²SCAN": {"valence_band_top_eV": 0.0, "conduction_band_bottom_eV": 1.28}, "HSE06": {"valence_band_top_eV": -0.18, "conduction_band_bottom_eV": 1.49}}, "host_static_permittivity_in_r²SCAN_principal_values": [12.6, 12.6, 12.6], "r²SCAN": {"moments_and_shares": "within VASP's atomic spheres", "by_charge": {"+1": {"no_atom_moved_in_this_functional": true, "nearest_atoms_Å": {"As": [2.48, 2.5, 2.51, 2.51], "Ga": [2.88, 2.88, 2.89, 2.9, 2.9, 2.9]}, "largest_move_of_a_host_atom_Å": 0.06, "the_cell's_moment_μB": 0, "highest_filled_orbital": {"eV": -0.69, "percent_on_the_guest": 0}, "lowest_empty_orbital": {"eV": 1.87, "percent_on_the_guest": 1}}}}, "HSE06": {"moments_and_shares": "Hirshfeld's and Voronoi's, in our DFT code", "by_charge": {"+1": {"no_atom_moved_in_this_functional": true, "nearest_atoms_Å": {"As": [2.48, 2.5, 2.51, 2.51], "Ga": [2.88, 2.88, 2.89, 2.9, 2.9, 2.9]}, "largest_move_of_a_host_atom_Å": 0.06, "the_cell's_moment_μB": 0, "highest_filled_orbital": {"eV": -0.73, "percent_on_the_guest": 0}, "lowest_empty_orbital": {"eV": 2.21, "percent_on_the_guest": 2}}}}, "DD-RSH-CAM": {"moments_and_shares": "Hirshfeld's and Voronoi's, in our DFT code", "by_charge": {"+1": {"nearest_atoms_Å": {"As": [2.48, 2.49, 2.5, 2.5], "Ga": [2.88, 2.89, 2.89, 2.9, 2.9, 2.9]}, "largest_move_of_a_host_atom_Å": 0.06, "the_cell's_moment_μB": 0, "highest_filled_orbital": {"eV": -0.71, "percent_on_the_guest": 0}, "lowest_empty_orbital": {"eV": 2.24, "percent_on_the_guest": 2}}}}}, "structure": {"host": {"relaxed_in": "r²SCAN", "relaxed_by": "our DFT code", "cell": {"a": 5.671}, "sites": [["Ga", "3c", 0, 0.5, 0.5], ["Al", "1a", 0, 0, 0], ["As", "4e", 0.2498, 0.2498, 0.2498]], "starting_structure": "an ordered model of a disordered alloy, made by putting other elements into a structure from the Materials Project or the Crystallography Open Database and relaxing it with the learned potential PET-OMat"}, "defect_in_r²SCAN": {"supercell_vectors_Å": [[-5.671, -5.671, 5.671], [-5.671, 5.671, 5.671], [-5.671, 0.0, -11.342]], "the_16_nearest_atoms_from_the_guest_by_charge_Å": {"+1": [["As", 1.44, -1.43, 1.43], ["As", -1.45, -1.43, -1.45], ["As", -1.45, 1.46, 1.43], ["As", 1.43, 1.46, -1.45], ["Ga", -0.01, -2.88, -0.01], ["Ga", -0.01, 0.02, 2.88], ["Ga", 2.89, 0.02, -0.01], ["Ga", -0.01, 0.02, -2.9], ["Ga", -2.9, 0.02, -0.01], ["Ga", -0.01, 2.9, -0.01], ["As", -1.43, -4.25, 1.42], ["As", 1.42, -4.25, -1.44], ["As", -1.43, -1.41, 4.26], ["As", 1.42, 1.44, 4.25], ["As", 4.27, -1.41, -1.43], ["As", 4.26, 1.44, 1.42]]}}}, "notes": {"on all the methods": ["Charges from +1 to −1 were calculated, in a supercell of 48 atoms whose images lie 9.8 Å apart. There, at one mean-value k-point, away from Γ, VASP relaxed 37 defect structures with PBEsol, and then, with r²SCAN, the best at each charge that the defect held. A relaxation stops, often at its first step in the second functional, once it is predicted to gain under 4 meV more in the first or 8 meV in the second (16 after its first step), and that gain is counted. One that runs out of steps may have up to 50 meV left. The size correction (after Kumagai and Oba) uses a static permittivity of 12.6. Of the structures in PBEsol, 24 began from random places, at a charge of +1. An earlier best structure at each such charge was also relaxed further in PBEsol, towards a tolerance of 0.2 meV. Where PBEsol left other forms near the best there, the lowest few were relaxed in r²SCAN too. That stage found no clearly lower state that is counted.", "Only its likeliest places and some random ones were calculated, so a lower one may have been missed.", "A guest that takes a host atom's site, and leaves that atom between the others, can count as this defect too, but the search often misses such forms. The values aren't compared with those of the two as separate defects, which may cost less.", "Only the nearest neighbours are listed, so longer bonds may be left out.", "Every value leaves out spin–orbit coupling, which in r²SCAN narrows the host's gap by 0.10 eV (8%).", "The host was relaxed with its symmetry kept. On a coarser k-mesh that both codes took, VASP's gap with the supercell's PAW files differs from our DFT code's in HSE06 by −0.017 eV (−1.0%), and in DD-RSH-CAM by −0.084 eV (−4.5%). The conduction-band bottom is set by our DFT code's gap, so depths below it from VASP's cells would change by as much against VASP's own.", "DD-RSH-CAM's share of exact exchange comes from the electronic permittivity in r²SCAN, and wasn't made self-consistent. Fitted to the screening in the random-phase approximation on r²SCAN's bands, its inverse range is 1.20 Å⁻¹.", "The search can still miss a lower structure. In 91 settled defects of a random sample, twelve further random starting structures at each charge that they held lowered the least energy at some Fermi level by over 0.1 eV in 11, in r²SCAN's first supercell. The median of those falls was 0.4 eV (17% of the gap), and the largest 1.9 eV. Counting unstable charges too, 27 of 424 states fell by over 0.1 eV. This record's search had one more round than was tested there, and how often that still misses a structure wasn't measured.", "To scale any error here, 0.1 eV is 6% of this crystal's gap in HSE06. The tests and other runs of ours that the methods' notes cite mostly used earlier builds of the programs."], "on r²SCAN": ["Aligned by the mean electrostatic potential, HSE06's valence-band top lies 0.18 eV below r²SCAN's, and its conduction-band bottom 0.21 eV above r²SCAN's, whose gap is 1.28 eV with the supercell's settings. Unless it is said below, a deep level stays put while those edges move, so its depth changes by that edge's shift.", "With r²SCAN, VASP also relaxed the states that are stable or nearly so in a larger supercell, of 96 atoms whose images lie 13.9 Å apart, and corrected them likewise. That changed their energies by 0.00 eV at +1. In that cell they and the perfect crystal were last relaxed with four k-points in place of one, which by itself changed their energies by up to 0.01 eV. The results include those changes, while the structures are the first cell's. Any other charge takes the change of the nearest one that was repeated. Counting from the valence-band top, the first cell alone gave (+1/0) shallow, under 0.01 eV from the conduction-band bottom by a hydrogen-like model.", "The level (+1/0) is shallow: no deeper state of its electron was found by a search that began in PBEsol, and a hydrogen-like model with a calculated band mass of 0.099 free-electron masses binds it by under 0.01 eV.", "At a charge of +1, it has 4 As at 2.48 to 2.51 Å and 6 Ga at 2.88 to 2.90 Å.", "These energies put the crystal 3 meV per atom above its competing phases of other formulas, which is within the functional's error, so it is taken as level with them, which narrows the chemical potentials' range or fixes them. From its element at 0 K, whatever else that would form, it costs 0.95 eV less.", "With the Fermi level less than 0.29 eV above the valence-band top its energy is below zero, so it would form until it had pushed the Fermi level back.", "The chemical potentials rest on energies at 0 K in r²SCAN, by our DFT code, of the elements, the host and any competing phases, each relaxed within its symmetry and searched for lower magnetic states in small cells. Those phases were picked from lists of known and predicted crystals by earlier calculations and learned potentials' estimates, so one may have been missed. Unmeasured cells that seem to be only the host with a little of the guest weren't counted.", "The potentials depend on a compound of which our lists have no measured structure. If it isn't really so stable, the defect would usually cost less."], "on HSE06": ["Our DFT code then relaxed the perfect cell and two of the defect's structures in HSE06, on the same lattice. The perfect cell's atoms hardly moved. The valence-band top and the gap of 1.67 eV are HSE06's by our DFT code for the crystal's own cell, whose atoms were relaxed likewise, but on a k-mesh and with its symmetry kept. That hardly changed the gap.", "At each structure's end our DFT code searched for a lower electronic state, with the net spin free. The atoms were held in that search, so it can miss a state that is lower only once they have moved. For the states that count it found none more than 0.03 eV lower.", "With r²SCAN, VASP also relaxed the states that are stable or nearly so in a larger supercell, of 96 atoms whose images lie 13.9 Å apart, and corrected them likewise. That changed their energies by 0.00 eV at +1. In that cell they and the perfect crystal were last relaxed with four k-points in place of one, which by itself changed their energies by up to 0.01 eV. HSE06 wasn't run in that cell, and its energies at those charges are given the same changes. Any other charge takes the change of the nearest one that was repeated.", "As the Fermi level rises through the gap, the defect's charge goes from +1 to 0. (+1/0) is shallow: no deeper state of its electron was found, and a hydrogen-like model with a calculated band mass of 0.099 free-electron masses binds it by under 0.01 eV. No negative state was found to be stable in the gap.", "Counting from the valence-band top, the study from r²SCAN's energies, in the same gap, has (+1/0) shallow, under 0.01 eV from the conduction-band bottom by a hydrogen-like model.", "At a charge of +1, it has 4 As at 2.48 to 2.51 Å and 6 Ga at 2.88 to 2.90 Å.", "In HSE06 some of the charge is in a band at a charge of 0, so that state is left out.", "The defect's own relaxation in HSE06 gained 0.00 eV at +1.", "These further numbers aren't settled. A state at a charge of 0 isn't counted, since some of the charge is in a band. If it is counted, then by HSE06's own states, at +1 and 0, (+1/0) lies 0.29 eV inside the conduction band. The energy of so spread an electron depends on the cell. At its one k-point, the perfect crystal's lowest empty level lies 0.60 eV above the conduction-band bottom, and the electron gains up to 0.12 eV by exchange with itself.", "A shallow level's depth isn't the hybrid's own, since the model takes the mass and permittivity that the study in r²SCAN used."], "on DD-RSH-CAM": ["Our DFT code then relaxed the perfect cell and two of the defect's structures in DD-RSH-CAM, on the same lattice. The perfect cell's atoms moved by up to 0.01 Å, which gained 0.01 eV, and the defect's structures were given the same moves beforehand. The valence-band top and the gap of 1.89 eV are DD-RSH-CAM's by our DFT code for the crystal's own cell, whose atoms were relaxed likewise, but on a k-mesh and with its symmetry kept. That widened the gap by 0.01 eV. DD-RSH-CAM's share of exact exchange falls from 100% at short range to 9% at long range, which is the inverse of the crystal's electronic permittivity, and is half way between at 0.4 Å.", "At each structure's end our DFT code searched for a lower electronic state, with the net spin free. The atoms were held in that search, so it can miss a state that is lower only once they have moved. For the states that count it found none more than 0.03 eV lower.", "With r²SCAN, VASP also relaxed the states that are stable or nearly so in a larger supercell, of 96 atoms whose images lie 13.9 Å apart, and corrected them likewise. That changed their energies by 0.00 eV at +1. In that cell they and the perfect crystal were last relaxed with four k-points in place of one, which by itself changed their energies by up to 0.01 eV. DD-RSH-CAM wasn't run in that cell, and its energies at those charges are given the same changes. Any other charge takes the change of the nearest one that was repeated.", "As the Fermi level rises through the gap, the defect's charge goes from +1 to 0. (+1/0) is shallow: no deeper state of its electron was found, and a hydrogen-like model with a calculated band mass of 0.099 free-electron masses binds it by under 0.01 eV. No negative state was found to be stable in the gap.", "Counting from the valence-band top, the study from r²SCAN's energies, in HSE06's gap of 1.7 eV, has (+1/0) shallow, under 0.01 eV from the conduction-band bottom by a hydrogen-like model.", "At a charge of +1, it has 4 As at 2.49 Å and 6 Ga at 2.90 Å.", "In DD-RSH-CAM some of the charge is in a band at a charge of 0, so that state is left out.", "The defect's own relaxation in DD-RSH-CAM gained 0.00 eV at +1.", "These further numbers aren't settled. A state at a charge of 0 isn't counted, since some of the charge is in a band. If it is counted, then by DD-RSH-CAM's own states, at +1 and 0, (+1/0) lies 0.05 eV inside the conduction band. The energy of so spread an electron depends on the cell. At its one k-point, the perfect crystal's lowest empty level lies 0.42 eV above the conduction-band bottom, and the electron gains up to 0.17 eV by exchange with itself.", "A shallow level's depth isn't the hybrid's own, since the model takes the mass and permittivity that the study in r²SCAN used."]}, "run_times": ["HSE06 single point, with a search for lower states, in our DFT code (48 atoms): 113 s on 8 vCPUs (AMD EPYC).", "HSE06 relaxation, with a search for lower states, in our DFT code, 3 runs (48 to 49 atoms): 70 to 360 s each on 8 vCPUs (AMD EPYC, Intel Xeon).", "HSE06 band edges of the host in our DFT code (8 atoms): 5 s on 16 vCPUs (AMD EPYC).", "HSE06 relaxation of the host's own cell in our DFT code (8 atoms): 14 s on 8 vCPUs (AMD EPYC).", "HSE06 band edges of the host in our DFT code (8 atoms): 12 s on 8 vCPUs (AMD EPYC).", "DD-RSH-CAM single point, with a search for lower states, in our DFT code (48 atoms): 141 s on 8 vCPUs (AMD EPYC).", "DD-RSH-CAM relaxation, with a search for lower states, in our DFT code, 3 runs (48 to 49 atoms): 105 to 460 s each on 8 vCPUs (AMD EPYC, Intel Xeon).", "DD-RSH-CAM band edges of the host in our DFT code (8 atoms): 8 s on 16 vCPUs (AMD EPYC).", "DD-RSH-CAM relaxation of the host's own cell in our DFT code (8 atoms): 29 s on 8 vCPUs (Intel Xeon).", "DD-RSH-CAM band edges of the host in our DFT code (8 atoms): 76 s on 8 vCPUs (Intel Xeon).", "HSE06 single point of a reference in our DFT code (1 atoms): 7 s on 8 vCPUs (AMD EPYC).", "r²SCAN single point, with a search for lower states, in our DFT code, 2 runs (48 to 49 atoms): 27 to 35 s each on 8 vCPUs (AMD EPYC).", "r²SCAN single point of a reference in our DFT code (1 atoms): 3 s on 8 vCPUs (AMD EPYC)."]}